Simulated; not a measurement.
{"formula": "Sr4Hf3TiO12", "space_group": "P-1", "property": "orbital make-up of the electronic states", "method": {"name": "r²SCAN, with Löwdin's projections of the states", "program": "our DFT code", "known_error": "In our tests on 61 crystals, our DFT code and VASP agreed within 0.05 eV on a centre and 1 point on a share nine times in ten, but another choice of orbitals often changes a share by 10 to 60% of itself, and typically moves a centre by 0.1 eV, or by 0.3 for an early metal's d and 0.7 for a metal's p."}, "notes": ["Our DFT code projects the states on free atoms' orbitals, made orthogonal by Löwdin's method, and our own script averages over energy, so counts and shares are approximate.", "A shell's centre is the mean energy of the middle 80% of its filled states, over all its element's atoms, and its marks are the means around their 10% and 90% points. Its count includes its share of the bonds, so a formally empty shell has one too.", "What a shell has below the lowest energy that is counted, as in the 2s bands of N, O and F, is left out, so its count can be short.", "Energies are from the valence-band top, and states are counted down to −12 eV. A shell may have gaps between its marks, so its centre is a mean and needn't be a level. Weight in a distant band can pull a mark far out, and the centre too.", "The shares of the highest filled and the lowest empty state are means over any states that are degenerate with them. Those within 0.3 eV can differ, since a flatter band nearby can outweigh that state.", "The rest of the states lies in shells that aren't named, such as most elements' outer s, or in no orbital, as between the atoms. Most metals' empty p shells aren't projected on, so their neighbours' counts and shares take in part of that weight.", "The empty d shell of Sr is projected on for the shares, and not for the counts.", "The d shell of Sr is wide enough to take in part of the neighbours' states, so its weight in the filled states can be too high.", "These states are calculated without spin–orbit coupling, which would split Hf 5d.", "The remaining notes are on the crystal's structure and ground state.", "In a wide-gap oxide of Ti, V, Nb, Ta, Mo or W, the gap in r²SCAN is typically 0 to 15% below the measured edge of absorption, by our tests."], "structure": {"cell": {"a": 5.714, "b": 5.716, "c": 8.1, "alpha": 90.03, "beta": 90.09, "gamma": 89.94}, "sites": [["Sr", "2i", 0.0183, 0.5019, 0.7429], ["Sr", "2i", 0.4837, 1.0018, 0.2575], ["Hf", "1a", 0, 0, 0], ["Hf", "1b", 0, 0, 0.5], ["Hf", "1e", 0.5, 0.5, 0], ["Ti", "1h", 0.5, 0.5, 0.5], ["O", "2i", 0.0123, 0.9411, 0.251], ["O", "2i", 0.2053, 0.2952, 0.0282], ["O", "2i", 0.2434, 0.2693, 0.4732], ["O", "2i", 0.2693, 0.7561, 0.529], ["O", "2i", 0.2952, 0.7946, 0.9691], ["O", "2i", 0.5064, 0.5541, 0.2579]], "relaxed_in": "r²SCAN", "starting_structure": "a calculated one from the Materials Project"}, "values": {"filled_shells": {"Hf 5d": {"electrons_per_atom": 1.8, "centre_eV": -2.83, "lower_mark_eV": -3.8, "upper_mark_eV": -1.4}, "Ti 3d": {"electrons_per_atom": 2.0, "centre_eV": -2.85, "lower_mark_eV": -3.8, "upper_mark_eV": -1.5}, "O 2p": {"electrons_per_atom": 5.1, "centre_eV": -1.78, "lower_mark_eV": -3.5, "upper_mark_eV": -0.4}}, "shares_within_0.3_eV_of_the_valence_band_top_percent": {"O 2p": 95, "Sr 4d": 2, "the rest": 2}, "shares_within_0.3_eV_of_the_conduction_band_bottom_percent": {"Ti 3d": 75, "Hf 5d": 16, "O 2p": 6, "Sr 4d": 3, "the rest": 1}, "shares_of_the_highest_filled_state_percent": {"O 2p": 97, "Sr 4d": 2, "the rest": 1}, "shares_of_the_lowest_empty_state_percent": {"Ti 3d": 74, "Hf 5d": 20, "Sr 4d": 3, "O 2p": 2}}, "ground_state": {"method": "r²SCAN", "program": "our DFT code", "energy_above_hull_meV_per_atom": 12, "magnetic_order": "none"}, "run_times": {"this_property": ["Our DFT code, r²SCAN single point with density of states, 2 runs (20 atoms, 75 k-points, 700-point k-mesh for the density of states): 78 to 86 s each on 16 vCPUs (AMD EPYC).", "Of these, the runs added for the analysis of the shells (methods run: r²SCAN) used 23 vCPU-minutes.", "Of these, the runs added for the analysis of the band edges (methods run: r²SCAN) used 21 vCPU-minutes.", "A calculation may also rest on runs that weren't added for it."]}}